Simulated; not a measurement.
{"series": "Metals at charge +1 in amorphous SiOₓ with x = 1.75", "what_changes": "the metal", "about": "These values are gathered from the members' own records, and the series may have further members that aren't given here. A pair of members is compared in the methods that have both. The methods disagree on it if two put it in opposite orders, each by more than any stated margin, and it's otherwise too close to tell if one is within that margin. Signs are counted likewise. A percentage is null where the mean size is within the margin. Agreement between methods doesn't show that they're right.", "quantities": [{"quantity": "the barrier to moving 10 Å from the lowest site, in eV", "methods_and_checks": ["Plane-wave PAW DFT, at Γ, as means over one to four periodic amorphous cells. The cells were quenched by a learned potential, or built by bond switching with an assumed chemistry and annealed by one, and then relaxed by DFT. r²SCAN found the structures. The other methods are single points at its lowest sites and its one or two highest tops, and may themselves prefer others. DD-PBE0 is PBE0 with 1/ε∞ of exact exchange. The guest is one added atom, and a charge is the whole cell's. The barriers missed their check, as singly charged ions' barriers in SiO₂ and As₂Se₃ were about a quarter too low, and most other films and charges are unchecked. Cells scatter by about 20%, and barriers over 2.8 eV are usually too high, as lower chains are missed."], "members": [{"member": "Li", "note": "r²SCAN's cells give 0.79 and 0.64.", "r²SCAN": 0.72, "r²SCAN+rVV10": 0.71, "PBEsol": 0.67, "HSE06": 0.7, "DD-PBE0": 0.71}, {"member": "Na", "note": "r²SCAN's cells give 0.73 and 0.55.", "PBEsol": 0.6}, {"member": "Al", "r²SCAN": 2.2, "r²SCAN+rVV10": 2.16, "PBEsol": 1.9, "HSE06": 2.13, "DD-PBE0": 2.22}, {"member": "Sc", "note": "Some have doubts on their state or path.", "r²SCAN": 2.68, "r²SCAN+rVV10": 2.69, "PBEsol": 2.52, "HSE06": 2.79, "DD-PBE0": 2.83}, {"member": "Ti", "r²SCAN": 1.49, "r²SCAN+rVV10": 1.52, "PBEsol": 1.56, "HSE06": 1.42, "DD-PBE0": 1.38}, {"member": "Cr", "note": "r²SCAN's cells give 0.88 and 0.78.", "r²SCAN": 0.83, "PBEsol": 0.92, "HSE06": 0.76, "DD-PBE0": 0.71}, {"member": "Mn", "r²SCAN": 0.77, "HSE06": 0.8}, {"member": "Co", "note": "r²SCAN's cells give 0.82 and 0.78.", "r²SCAN": 0.8, "HSE06": 0.77, "DD-PBE0": 0.8}, {"member": "Cu", "note": "r²SCAN's cells give 0.82 and 0.81.", "r²SCAN+rVV10": 0.83, "HSE06": 0.77}, {"member": "Ga", "note": "r²SCAN's cells give 0.81 and 0.42.", "r²SCAN": 0.62, "r²SCAN+rVV10": 0.61, "PBEsol": 0.53, "DD-PBE0": 0.63}, {"member": "Rb", "note": "Some have doubts on their state or path.", "r²SCAN": 1.44, "r²SCAN+rVV10": 1.43, "PBEsol": 1.3, "HSE06": 1.44, "DD-PBE0": 1.32}, {"member": "Y", "note": "Some have doubts on their state or path.", "r²SCAN": 3.43, "r²SCAN+rVV10": 3.41, "PBEsol": 3.1, "HSE06": 3.45, "DD-PBE0": 3.57}, {"member": "Mo", "r²SCAN": 1.15, "r²SCAN+rVV10": 1.19, "PBEsol": 1.19, "HSE06": 1.04, "DD-PBE0": 0.99}, {"member": "Rh", "note": "Some have doubts on their state or path.", "r²SCAN": 2.99, "r²SCAN+rVV10": 2.98, "PBEsol": 3.23, "HSE06": 2.85, "DD-PBE0": 2.72}, {"member": "Ag", "note": "r²SCAN's cells give 0.78 and 0.75.", "r²SCAN": 0.76, "PBEsol": 0.63}, {"member": "In", "r²SCAN": 1.11, "r²SCAN+rVV10": 1.1, "PBEsol": 0.95, "HSE06": 1.15}, {"member": "Cs", "r²SCAN+rVV10": 2.04, "PBEsol": 1.82, "HSE06": 2.02, "DD-PBE0": 1.9}, {"member": "La", "note": "Some have doubts on their state or path.", "r²SCAN": 2.91, "r²SCAN+rVV10": 2.93, "PBEsol": 2.71, "HSE06": 2.94, "DD-PBE0": 3.09}, {"member": "Ta", "note": "Some have doubts on their state or path.", "r²SCAN": 2.81, "r²SCAN+rVV10": 2.79, "PBEsol": 2.79, "HSE06": 2.99, "DD-PBE0": 3.14}, {"member": "Ir", "note": "Some have doubts on their state or path.", "r²SCAN": 4.58, "r²SCAN+rVV10": 4.56, "PBEsol": 4.39, "HSE06": 4.66, "DD-PBE0": 4.9}, {"member": "Au", "note": "Some have doubts on their state or path.", "r²SCAN": 2.13, "r²SCAN+rVV10": 2.13, "PBEsol": 2.22, "HSE06": 1.79, "DD-PBE0": 1.62}, {"member": "Tl", "note": "Some have doubts on their state or path.", "r²SCAN": 1.27, "PBEsol": 1.1, "HSE06": 1.31, "DD-PBE0": 1.22}, {"member": "Pb", "note": "Some have doubts on their state or path.", "r²SCAN+rVV10": 1.12, "PBEsol": 0.98, "HSE06": 1.14, "DD-PBE0": 1.09}]}]}